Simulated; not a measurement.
{"material": "amorphous SiO₂/largely crystalline HfO₂ with an oxide layer of 75% Y and 25% Rb", "family": "dipole layers between amorphous silica and largely crystalline hafnia", "design": {"dopant": "Y", "codopant": "Rb", "share": 25}, "added_cations_1e14_per_cm2": {"Rb": 1.81, "Y": 5.44}, "method": "Learned potentials made this structure. NEP89 quenched the two films, and PET-MAD relaxed them, and then, with every mass set to 25 u, melted the middle of the stack at 5000 K, held it at 3200 K for 4.5 ps, cooled it to 1400 K in 9 ps and then to 100 K, and relaxed it. r²SCAN at 500 eV (PAW, Γ point, dipole correction) then relaxed it for up to 12 steps, towards 0.12 eV/Å. Atoms tagged 0 stayed where the potentials put them, and those tagged 2 moved as one body. The undoped stacks' and crystalline oxides' values were calculated beforehand in the DFT code, with the same PAW files. A threshold shift is the vacuum step of a blank, which is the same stack with a layer of HfO₂, less this stack's.", "check_against_measurements": "This method missed its check: for six elements, differences between mean shifts were 0.32 V off, where 0.25 was allowed and predicting no change gives 0.44. That supports a large change's direction, and not its size. The other quantities are unchecked. No measured shift was compared for Rb. Measured with Y alone, in other stacks: −0.14 V for 0.1 nm of its oxide, and −0.22 V for 0.7 nm (Zheng et al., IEEE Transactions on Electron Devices, 2022).", "limits": "There is no silicon channel, gate metal or fixed charge, and the layer was put at the interface by hand. The potentials have no explicit long-range electrostatics. PET-MAD's energies favour large dipoles more than r²SCAN's do, so it probably exaggerates differences between layers. The slab's free faces can set its gap. The melt's height is fixed by an assumed volume for each oxide, which the added thickness mostly repeats.", "note": "This is one small glass. Its step scatters from glass to glass by 0.6 to 1.2 V, depending on the layer, so only the mean of many is a prediction. A state's shares are as the DFT code divides it among the atoms, and another division would give other shares.", "zero_of_the_shifts": "The blank only adds HfO₂ to HfO₂, which should shift nothing, yet its vacuum step lies 0.26 ± 0.05 V from that of the stack with no layer, for an unknown cause. So the zero of these shifts is unsure by about that much, and those from the blank were mostly more negative than the measured ones.", "threshold_shift_of_all_cells_V": {"mean": -1.014, "standard_error": 0.09, "cells": 125, "mean_from_the_stack_with_no_layer": -0.749}, "r2SCAN": {"vacuum_step_hafnia_less_silica_eV": -0.149, "slab_gap_eV": 4.013, "highest_filled_state_shares": {"Si": 0.0, "O": 0.96, "Hf": 0.04, "Y": 0.0, "Rb": 0.0}, "lowest_empty_state_shares": {"Si": 0.18, "O": 0.68, "Hf": 0.01, "Y": 0.13, "Rb": 0.01}, "threshold_shift_V": -1.943, "largest_force_left_eV_per_angstrom": 0.089, "dopants": {"Rb": {"effective_coordination_number": 6.89, "oxygen_bond_angstrom": 3.014, "share_of_its_oxygens_on_Si": 0.53, "share_of_its_oxygens_on_Hf": 0.6}, "Y": {"effective_coordination_number": 4.63, "oxygen_bond_angstrom": 2.246, "share_of_its_oxygens_on_Si": 0.7, "share_of_its_oxygens_on_Hf": 0.35}}, "Si_O_Si_bridges": 40, "oxygens_on_one_Si": 16, "O_O_bonds": 0}, "structure_from_the_learned_potentials": {"cell_angstrom": [10.5, 10.5, 29.0], "elements": "Si O Si Si Si O O O O Si O O Si O O O O O Si O O Si O O Si Si O Si O Si O O O O Si O O Si O Si O O O Si Si O Si Si Si O Si O O O Si O O O O O O O O Si O O O O O Si O O O Hf Hf Hf Hf Hf Hf O Hf O Hf O O O O O Hf Hf O O O O Hf O O O Hf O O O O O Hf O O O O Hf Hf Hf Hf O O O O O O O O Hf O Hf O O O Hf O O O O Hf O O O O Hf O Hf O O Hf O Y Y O O Y O O Y O O Y Rb O Y Rb O O O", "tags": "111101100011101111100011001001100010010001111001001111000110010000110111121221211111212122211222211112121211212212112211112112211122112222221222111111111111111111", "positions_angstrom": [[0.169, 6.232, 15.838], [8.969, 10.164, 12.101], [6.556, 7.358, 11.754], [2.614, 7.836, 9.285], [8.864, 7.868, 6.257], [10.393, 2.722, 12.063], [1.931, 7.305, 10.643], [5.533, 2.681, 6.594], [7.373, 4.471, 5.954], [2.384, 2.802, 8.81], [4.334, 7.933, 14.894], [9.249, 1.57, 9.753], [6.565, 4.726, 10.77], [10.433, 10.126, 8.485], [3.309, 9.335, 9.372], [7.659, 9.975, 9.607], [0.062, 7.921, 12.451], [3.209, 1.592, 9.51], [7.896, 8.396, 9.327], [9.747, 3.645, 5.306], [7.304, 3.575, 8.399], [9.928, 2.061, 5.686], [6.59, 7.768, 10.172], [0.018, 7.832, 16.04], [4.35, 5.27, 8.714], [6.373, 3.944, 7.105], [2.595, 7.441, 13.095], [0.784, 9.171, 7.473], [3.167, 4.187, 8.595], [1.357, 6.967, 12.14], [9.467, 4.114, 10.169], [6.188, 0.344, 5.576], [8.029, 0.079, 7.421], [1.421, 7.861, 8.159], [10.235, 2.717, 10.473], [2.064, 2.247, 7.347], [4.922, 0.519, 7.928], [6.912, 1.97, 17.298], [10.311, 8.581, 6.336], [8.949, 4.845, 6.087], [3.718, 6.763, 8.794], [5.165, 7.855, 12.367], [7.869, 7.905, 12.541], [8.526, 4.54, 8.932], [4.109, 0.267, 9.339], [1.906, 10.106, 6.79], [2.13, 1.106, 6.213], [9.217, 8.606, 11.834], [5.07, 1.144, 6.428], [5.334, 5.141, 7.446], [4.42, 0.726, 12.347], [4.98, 0.339, 10.761], [8.382, 2.941, 14.129], [7.586, 5.554, 9.743], [7.746, 10.481, 5.815], [3.649, 1.097, 5.63], [9.071, 6.394, 5.582], [5.099, 4.832, 10.099], [7.101, 3.331, 11.367], [9.815, 1.931, 7.315], [0.899, 1.515, 5.215], [3.795, 9.886, 13.083], [9.45, 4.824, 7.644], [9.256, 0.728, 8.254], [8.181, 7.773, 7.742], [7.981, 8.925, 5.376], [6.65, 5.732, 12.067], [8.078, 2.964, 16.7], [8.751, 1.072, 5.098], [3.958, 8.285, 13.381], [9.2, 8.05, 10.271], [1.119, 2.932, 9.738], [5.222, 1.098, 20.321], [7.041, 9.137, 23.473], [10.418, 5.68, 19.476], [8.791, 6.553, 22.374], [5.288, 1.301, 22.371], [3.522, 2.011, 19.328], [5.288, 6.55, 22.375], [6.948, 5.469, 18.421], [7.058, 0.293, 19.687], [7.362, 0.42, 17.645], [9.443, 9.044, 17.283], [1.917, 8.995, 20.405], [1.787, 10.432, 23.842], [5.904, 9.04, 19.697], [0.044, 5.144, 21.895], [1.718, 1.653, 20.222], [0.04, 9.14, 23.474], [1.788, 6.551, 22.378], [0.036, 10.394, 21.889], [3.774, 7.573, 18.795], [3.574, 0.146, 18.583], [3.537, 10.389, 21.887], [0.04, 3.887, 23.476], [7.04, 2.414, 22.083], [1.787, 2.738, 23.899], [5.503, 6.266, 20.28], [3.55, 5.731, 19.486], [8.84, 1.228, 20.273], [9.112, 3.964, 19.681], [8.79, 7.988, 23.901], [7.814, 7.706, 17.308], [5.288, 10.43, 23.844], [7.156, 7.485, 19.268], [0.04, 7.67, 22.083], [1.617, 5.56, 15.507], [10.417, 7.668, 18.753], [8.787, 10.43, 23.848], [3.8, 9.229, 19.856], [8.79, 1.302, 22.373], [3.54, 9.137, 23.472], [0.079, 9.23, 20.031], [1.789, 7.991, 23.902], [6.724, 2.49, 18.835], [5.875, 1.116, 12.987], [7.041, 10.387, 21.888], [3.538, 7.663, 22.086], [9.461, 0.086, 15.841], [1.743, 6.244, 20.28], [8.412, 9.151, 19.486], [6.642, 4.276, 19.908], [0.039, 2.422, 22.081], [1.59, 3.851, 17.041], [0.022, 2.426, 17.437], [7.04, 7.664, 22.084], [8.786, 5.18, 23.845], [9.589, 2.04, 15.623], [8.656, 6.522, 20.297], [10.272, 5.416, 17.272], [5.289, 2.738, 23.898], [3.535, 5.137, 21.892], [10.367, 2.389, 19.425], [0.877, 2.88, 15.064], [7.037, 5.138, 21.89], [3.538, 2.414, 22.084], [5.287, 5.179, 23.848], [3.538, 3.886, 23.475], [8.791, 2.738, 23.901], [1.786, 1.303, 22.37], [3.834, 4.097, 14.302], [5.29, 7.989, 23.898], [7.039, 3.886, 23.473], [1.789, 5.181, 23.854], [5.857, 3.122, 14.393], [3.997, 5.841, 15.615], [1.187, 4.031, 19.071], [0.97, 5.407, 12.426], [7.432, 0.91, 11.236], [6.117, 5.075, 15.404], [3.34, 1.89, 12.478], [7.892, 5.343, 16.5], [0.08, 10.329, 18.419], [3.187, 5.185, 17.576], [2.061, 3.474, 13.287], [2.339, 10.366, 16.236], [4.636, 3.839, 19.686], [9.168, 4.471, 12.888], [6.728, 9.596, 15.015], [5.753, 1.955, 16.185], [2.919, 2.498, 17.509], [9.485, 5.656, 14.824]]}, "structure_after_r2SCAN": {"cell_angstrom": [10.5, 10.5, 29.0], "elements": "Si O Si Si Si O O O O Si O O Si O O O O O Si O O Si O O Si Si O Si O Si O O O O Si O O Si O Si O O O Si Si O Si Si Si O Si O O O Si O O O O O O O O Si O O O O O Si O O O Hf Hf Hf Hf Hf Hf O Hf O Hf O O O O O Hf Hf O O O O Hf O O O Hf O O O O O Hf O O O O Hf Hf Hf Hf O O O O O O O O Hf O Hf O O O Hf O O O O Hf O O O O Hf O Hf O O Hf O Y Y O O Y O O Y O O Y Rb O Y Rb O O O", "tags": "111101100011101111100011001001100010010001111001001111000110010000110111121221211111212122211222211112121211212212112211112112211122112222221222111111111111111111", "positions_angstrom": [[0.224, 6.192, 15.542], [9.09, 10.202, 12.04], [6.551, 7.41, 11.699], [2.622, 7.846, 9.262], [8.864, 7.868, 6.257], [10.444, 2.673, 11.995], [1.926, 7.364, 10.612], [5.533, 2.681, 6.594], [7.373, 4.471, 5.954], [2.384, 2.802, 8.81], [4.332, 7.973, 14.785], [9.26, 1.579, 9.721], [6.557, 4.765, 10.752], [10.433, 10.126, 8.485], [3.298, 9.342, 9.329], [7.71, 9.998, 9.609], [0.052, 7.902, 12.427], [3.174, 1.575, 9.508], [7.911, 8.417, 9.314], [9.747, 3.645, 5.306], [7.304, 3.575, 8.399], [9.928, 2.061, 5.686], [6.591, 7.789, 10.112], [0.118, 7.791, 15.726], [4.35, 5.27, 8.714], [6.373, 3.944, 7.105], [2.582, 7.412, 13.04], [0.784, 9.171, 7.473], [3.167, 4.187, 8.595], [1.344, 6.966, 12.077], [9.436, 4.092, 10.169], [6.188, 0.344, 5.576], [8.029, 0.079, 7.421], [1.421, 7.861, 8.159], [10.25, 2.704, 10.428], [2.064, 2.247, 7.347], [4.922, 0.519, 7.928], [6.932, 1.952, 16.971], [10.311, 8.581, 6.336], [8.949, 4.845, 6.087], [3.718, 6.763, 8.794], [5.12, 7.85, 12.25], [7.827, 8.026, 12.49], [8.52, 4.539, 8.924], [4.098, 0.263, 9.319], [1.906, 10.106, 6.79], [2.13, 1.106, 6.213], [9.238, 8.63, 11.811], [5.07, 1.144, 6.428], [5.334, 5.141, 7.446], [4.446, 0.7, 12.266], [4.999, 0.323, 10.695], [8.368, 2.896, 13.839], [7.585, 5.568, 9.71], [7.746, 10.481, 5.815], [3.649, 1.097, 5.63], [9.071, 6.394, 5.582], [5.086, 4.864, 10.105], [7.034, 3.352, 11.334], [9.815, 1.931, 7.315], [0.899, 1.515, 5.215], [3.747, 9.88, 12.956], [9.45, 4.824, 7.644], [9.256, 0.728, 8.254], [8.181, 7.773, 7.742], [7.981, 8.925, 5.376], [6.695, 5.791, 12.02], [8.099, 2.937, 16.375], [8.751, 1.072, 5.098], [3.931, 8.288, 13.28], [9.201, 8.036, 10.258], [1.107, 3.017, 9.687], [5.238, 1.008, 19.929], [7.064, 9.063, 23.087], [10.438, 5.615, 19.132], [8.814, 6.479, 21.988], [5.311, 1.228, 21.986], [3.555, 1.927, 18.943], [5.311, 6.477, 21.989], [6.95, 5.413, 18.052], [7.081, 0.218, 19.318], [7.375, 0.392, 17.278], [9.476, 8.982, 16.936], [1.96, 8.913, 20.028], [1.81, 10.358, 23.457], [5.932, 8.966, 19.315], [0.066, 5.071, 21.509], [1.751, 1.572, 19.839], [0.063, 9.066, 23.088], [1.811, 6.478, 21.993], [0.059, 10.32, 21.504], [3.824, 7.484, 18.394], [3.609, 0.065, 18.172], [3.56, 10.315, 21.502], [0.063, 3.814, 23.09], [7.063, 2.34, 21.698], [1.81, 2.664, 23.513], [5.538, 6.198, 19.907], [3.586, 5.658, 19.153], [8.868, 1.134, 19.896], [9.104, 3.897, 19.329], [8.814, 7.915, 23.515], [7.852, 7.627, 16.919], [5.311, 10.356, 23.458], [7.174, 7.417, 18.887], [0.063, 7.596, 21.698], [1.646, 5.485, 15.185], [10.439, 7.584, 18.419], [8.81, 10.357, 23.462], [3.832, 9.155, 19.45], [8.813, 1.228, 21.988], [3.563, 9.064, 23.086], [0.126, 9.161, 19.666], [1.812, 7.918, 23.516], [6.761, 2.432, 18.514], [5.913, 1.027, 12.906], [7.064, 10.314, 21.502], [3.561, 7.59, 21.7], [9.474, 0.028, 15.492], [1.773, 6.173, 19.904], [8.438, 9.085, 19.05], [6.689, 4.221, 19.548], [0.062, 2.348, 21.695], [1.599, 3.776, 16.722], [0.014, 2.338, 17.112], [7.063, 7.59, 21.699], [8.809, 5.106, 23.46], [9.599, 1.972, 15.315], [8.656, 6.455, 19.916], [10.299, 5.357, 16.943], [5.312, 2.664, 23.512], [3.558, 5.063, 21.506], [10.381, 2.324, 19.095], [0.877, 2.848, 14.786], [7.06, 5.064, 21.504], [3.561, 2.341, 21.699], [5.31, 5.105, 23.462], [3.561, 3.812, 23.09], [8.814, 2.665, 23.515], [1.809, 1.23, 21.984], [3.872, 4.173, 14.027], [5.312, 7.915, 23.513], [7.062, 3.812, 23.088], [1.812, 5.107, 23.469], [5.842, 3.146, 14.115], [4.033, 5.849, 15.41], [1.179, 3.951, 18.738], [0.962, 5.398, 12.236], [7.499, 0.918, 11.278], [6.131, 5.087, 15.11], [3.436, 1.916, 12.391], [7.923, 5.329, 16.17], [0.128, 10.24, 18.044], [3.18, 5.085, 17.269], [2.089, 3.516, 13.109], [2.278, 10.329, 15.867], [4.662, 3.764, 19.298], [9.191, 4.47, 12.708], [6.585, 9.587, 14.966], [5.742, 1.976, 15.897], [2.915, 2.415, 17.14], [9.52, 5.665, 14.526]]}, "run_times": ["melt and quench of 2 cells with the learned potential PET-MAD, 64 runs (162 atoms): 2,376 to 4,956 s each on 4 vCPUs (AMD EPYC, Intel Xeon).", "r²SCAN relaxation, 126 runs (162 atoms): 130 to 880 s each on 16 vCPUs (AMD EPYC, Intel Xeon).", "HSE06 single point, 4 runs (162 atoms): 788 to 1,684 s each on 16 vCPUs (Intel Xeon)."]}